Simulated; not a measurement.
{"fragment": "H", "formula": "H", "covered_by": "CH3C*, 4 in the cell, or 4.0 a nm²", "face": "Rh(111)", "about": "Part of a network of reactions for the thermal atomic layer deposition of Rh on itself. The slab was cut from the crystal at rev-vdW-DF2's lattice (a = 3.811 Å), and is 6.6 Å thick, with its lowest 50% of atoms held. In rev-vdW-DF2's tests of this slab with Cl, CO and an adatom, a finer k-mesh than the energies' moved an energy of adsorption by up to 0.01 eV (0.6%), a wider cell (where the site was the same) by 0.04 eV (2.1%), and more held layers by 0.06 eV (3.0%), where the percentages are of those energies' mean size. The clean slab has no moment in rev-vdW-DF2, but r²SCAN+rVV10 has a magnetic state that is 3 meV an atom lower, which isn't used.", "method": "Plane-wave PAW DFT in our DFT code. rev-vdW-DF2 made the structures and vibrations, from starts that learned potentials proposed, and r²SCAN+rVV10, optB88-vdW and RPBE are single points on those structures. optB88-vdW is close kin to rev-vdW-DF2, so their agreement shows little. RPBE has no dispersion, so it binds large fragments too weakly, to the slab and to each other. A star marks what is adsorbed. Energies are electronic, with no zero-point energy unless they say so. PET-MAD ran with D3 dispersion. The slab is Rh64, with its lowest 32 atoms held, in a cell of 1.01 nm² by 22.5 Å, with a dipole correction. Its k-mesh is 2×2 shifted for structures and 3×3 shifted for energies, which are extrapolated from a Gaussian smearing of 0.2 eV. Each energy had a search for lower electronic states. rev-vdW-DF2's also tested for a magnet, and the other methods have spin only where it found one. In a bond or a structure the slab's atoms are marked (s) and the layer's (l), and z is from the slab's highest atom under the layer alone. Atoms count as bonded within 1.22 times the sum of their covalent radii plus 0.1 Å, and hollows of different stacking aren't told apart. Wavenumbers are with the slab held still, so by the reduced mass the stretch of a bond to one of its atoms is too low, by up to about half where that atom is much the lighter. The layer is held still too, so the stretch of a heavy atom's bond to one of its light atoms can be several times too low. The layer's copies are spectators, and whatever the equation names is added to them. Every structure has that same count, which stay whole on the slab but are arranged anew, and its energy is taken against the layer alone, as its own search arranged it, which needn't be the lowest way. What is added can squeeze the spectators into the rest of a small cell, which can cost more than on a wide face at this coverage. Only a metal atom that is added, bare or in a complex, may bond to spectators, and not if one of its ligands is their like. Any other bond to one counts as another species, and so as another step. Whether such a layer would form, or last at a process's temperature, isn't tested here.", "the_layer_alone_in_rev-vdW-DF2": {"copies_by_their_bonds": {"C to 3 Rh": 4}}, "known_errors": ["Against 9 binding energies of H, O and small molecules on Ru, Rh and Ir, derived from measurements, the mean absolute error was 0.33 eV (29% of the mean size) in rev-vdW-DF2, 0.49 (43%) in r²SCAN+rVV10, 0.33 (29%) in optB88-vdW and 0.29 (25%) in RPBE. In rev-vdW-DF2, all of them were too strong. RPBE's error is mostly that of NH₃ and two alkanes, which it binds too weakly or not at all. In rev-vdW-DF2, 7 differences between them of over 0.2 eV (0.61 on average) were 25% off, and 100% had the right sign. So rev-vdW-DF2 missed our pass mark (0.2 eV and 25%, with differences under 50% off and 85% right in sign). Trends between faces are barely tested. No measured case had a halogen, a precursor or a large ligand, or was on Mo or a compound.", "That check is of clean faces. Among spectators only two values were checked, water's binding among O on Ru and CO's barrier to burning among O on Rh (with 0.44 of a layer, against the measured 0.5), and the mean absolute error was 0.18 eV (20% of the mean size) in rev-vdW-DF2, 0.33 (37%) in r²SCAN+rVV10, 0.18 (21%) in optB88-vdW and 0.27 (30%) in RPBE. These are too few for a pass.", "A lower arrangement may exist. A fragment that is no step's reactant has seldom had such a start.", "Of 161 random states and tops on covered faces, a search twice as long from another seed found one lower by over 0.1 eV for 29 (18%), by 1.12 eV at most, and only a higher one for 25. It found one for 1 of the 2 that had none.", "In 14 random cases with no spin in the narrower cells, VASP's r²SCAN+rVV10 gave the saddles' heights over their two ends within 0.008 eV of this program's on average (1.0% of their mean size), and 0.04 eV at worst."], "search": "The learned potential PET-MAD relaxed 56 starts, and then 32 changes to the lowest. Another learned potential relaxed the lowest again. DFT relaxed 3 of the proposed structures.", "reaction": "0.5 H2(g) → H*", "its_energy_eV": {"covered": {"rev-vdW-DF2": -0.54, "r²SCAN+rVV10": -0.65, "optB88-vdW": -0.49, "RPBE": -0.36, "range": "0.29 eV, 57% of their mean size (0.16 eV without RPBE)", "signs": "agree"}, "clean": {"rev-vdW-DF2": -0.52, "r²SCAN+rVV10": -0.64, "optB88-vdW": -0.46, "RPBE": -0.37}}, "rise_from_the_clean_face_eV": {"rev-vdW-DF2": -0.02, "r²SCAN+rVV10": -0.01, "optB88-vdW": -0.03, "RPBE": 0.01, "range": "0.04 eV, of values near zero (0.02 eV without RPBE)", "signs": "too near zero to tell"}, "in_rev-vdW-DF2": {"bonded": "H to 3 Rh", "bonded_on_the_clean_face": "H to 3 Rh", "bonds_to_the_slab_Å": {"H1–Rh(s)": [1.84, 1.87, 1.88]}, "bader_charge_e": -0.17, "work_function_eV": {"the_layer_alone": 4.1, "with_it": 4.12}, "wavenumbers_cm-1": "691 719 1120", "to_the_nearest_spectators_Å": ["H1–C(l) 3.15", "H1–C(l) 4.11", "H1–C(l) 4.70"], "structure_Å": "H1 0.00 0.00 0.97; Rh(s) -0.01 -1.57 0.01; Rh(s) -1.39 0.73 -0.06; Rh(s) 1.36 0.78 -0.05; C(l) 0.00 -3.14 1.22; C(l) -1.34 3.87 1.19; C(l) -4.06 -2.35 1.26"}, "run_times": ["a search for a fragment's layers with the learned potential PET-MAD (124 atoms): 2,012 s on 16 vCPUs (AMD EPYC).", "anneals by molecular dynamics, and relaxations with a learned potential, and not DFT (84 atoms): 97 s on one shared H100.", "relaxations with a learned potential, and not DFT, 2 runs (84 to 85 atoms): 1 to 2 s each on one shared H100.", "rev-vdW-DF2 relaxation of a slab in our DFT code, 7 runs (84 to 85 atoms): 39 to 144 s each on 16 vCPUs (AMD EPYC, Intel Xeon).", "rev-vdW-DF2 single point on a slab in our DFT code, with a search for lower electronic states, 3 runs (84 to 85 atoms): 71 to 394 s each on 16 vCPUs (AMD EPYC, Intel Xeon).", "a search for a fragment's poses with the learned potential PET-MAD (65 atoms): 43 s on 16 vCPUs (AMD EPYC).", "a search for a fragment's poses among spectators with the learned potential PET-MAD (85 atoms): 110 s on 16 vCPUs (AMD EPYC).", "r²SCAN+rVV10 single point on a slab in our DFT code, with a search for lower electronic states, 2 runs (84 to 85 atoms): 99 to 162 s each on 16 vCPUs (AMD EPYC).", "optB88-vdW single point on a slab in our DFT code, with a search for lower electronic states, 2 runs (84 to 85 atoms): 45 to 47 s each on 16 vCPUs (AMD EPYC).", "RPBE single point on a slab in our DFT code, with a search for lower electronic states, 2 runs (84 to 85 atoms): 30 to 70 s each on 16 vCPUs (AMD EPYC, Intel Xeon).", "rev-vdW-DF2 force constants of an adsorbate by finite differences in our DFT code (85 atoms): 159 s on 16 vCPUs (Intel Xeon)."]}